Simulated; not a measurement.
{"film": "amorphous In–Zn oxide (In:Zn = 1:1)", "defect": "one added H", "method": "Plane-wave PAW DFT in VASP 6.6.1, with the potentials In_d, Ga_d_GW, Zn, O and H, at 450 eV, in a periodic amorphous cell of about 72 metal atoms, made self-consistent at the one k-point (¼, ¼, ¼). Each run begins with a rough one in PBEsol, which in a charged cell gives a BRMIX warning, as it starts from neutral atoms. Every run is a single point at a structure that r²SCAN relaxed in our DFT code, in a cell that a learned potential had quenched. A defect's structure is a minimum from a search about one site. It needn't be the lowest there, nor its charge the stable one. The cell has one defect for about 100 O, and a uniform background cancels any charge. Its O are matched to the perfect film's by the least movement, which also names any vacant site, and a distance from the defect is from the nearest of that site and its H. r²SCAN and LAK are meta-GGAs, and HSE06 is a screened hybrid. A quadrupole coupling, as NMR sees it, is C_Q = eQV_zz/h, where V_zz is the largest principal value in size of the electric field gradient at the nucleus, with the atoms at rest and no spin. η is that tensor's asymmetry, from 0 to 1, and near 1 the sign of C_Q means little. Q is 2.85783 for ²H, −25.58 for ¹⁷O, 772 for ¹¹⁵In, 107 for ⁷¹Ga and 122 for ⁶⁷Zn, in mb (Pyykkö, Mol. Phys. 116, 1328, 2018), the last good to 8%. The cores are frozen, so their polarisation is left out. The atoms described are any H, any hydroxyl's O, the nearest metal to any H on metal and, where electrons are trapped, the nearby metal or pair of metals whose spheres gain most s electrons in r²SCAN. Beside an H, those must also match the metals that hold the electrons in our DFT code. If that leaves no O or no metal, the most changed one is added, which is that within 4 Å whose 1s level the defect moves most, up or down. In, Ga and Zn count as bonded to O within 2.65, 2.35 and 2.5 Å, and to H within 2.45, 2.2 and 2.25, and H to O within 1.3.", "film's_making": "The film is modelled by 7 cubic, periodic and stoichiometric cells of 162 atoms, with no surface and no hydrogen of their own. A learned potential cooled each from a melt, at 10 K/ps from 1,900 to 700 K, at no pressure. 5 more of this film's cells were dropped for beginning to crystallise. r²SCAN relaxed the cells to zero pressure, though a cube keeps a shear stress of about 1 GPa, and aged them: it put a vacancy (neutral, and +2) or a proton at each O, or a hydride beside each metal atom, relaxed, undid that and relaxed again, and kept any form that was over 0.04 eV lower with no O–O or metal–metal bond. A wider search can still find lower ones. A sputtered or ALD film isn't made so, and its structure may differ.", "known_errors": "Against PySCF's r²SCAN with all electrons in 11 small molecules, the gradients at In, Ga and Zn were on average 10 to 12% too small with the usual potentials, and 2 to 4% with semicore ones, which free the next s and p shells. With either they were about 4% too small at O, and 3% too large at H. In four cells of amorphous InGaZnO₄, semicore potentials raised In's by 10%, Ga's by 9% and Zn's by 4%. No value here is corrected for that. In five defects' cells with the usual potentials, a cutoff of 600 eV or four k-points moved an element's in r²SCAN by under 1% on average. No larger cell was tried, and no second code has repeated a film.", "lab_check": "Against seven measured couplings of Zn, Ga and O in crystalline oxides and hydroxides, r²SCAN's median miss was 20%, which misses our bar of 15%, LAK's 20% and HSE06's 18%. r²SCAN's were 20 to 26% too small at three Ga, 43% at the one Zn, and up to 17% too large at three O. With semicore potentials, which we tried afterwards, its median miss was 18%. We found none at In or H, or in a film.", "series": "Quadrupole couplings: added H atoms in amorphous In–Zn oxide (In:Zn = 1:1)", "cell": {"name": "cell 3, site 123", "atoms_with_no_defect": "In36 Zn36 O90", "side_Å": 12.68, "film's_density_g/cm³": 6.32}, "charge": "−1", "hydrogen_is": "H on metal", "atoms_within_4_Å_of_the_defect_or_described_below,_by_their_numbers_in_this_cell,_xyz_in_Å": "H 162: 0.00 0.00 0.00; Zn 51: -0.89 -1.22 0.67; Zn 38: -0.13 1.41 -1.13; O 133: -0.40 2.34 0.65; O 83: 0.99 0.17 -2.25; O 142: -0.25 -2.57 -0.75; O 122: -1.35 -0.25 2.40; In 28: 0.05 1.30 2.51; Zn 49: 2.63 0.15 -1.19; O 125: 0.76 -2.25 1.72; Zn 57: 1.60 -2.67 -0.01; In 16: 0.00 -1.63 -2.66; O 87: -2.11 1.72 -1.58; O 132: -3.03 -1.01 0.35; O 123: 2.66 1.96 -0.40; Zn 50: -2.49 2.53 0.11; O 82: 3.28 -0.58 1.60; In 15: -3.41 0.09 -1.42; O 91: 3.14 -1.79 -0.81; O 85: -2.23 -1.14 -2.81; O 118: 1.99 2.18 2.38; In 19: 1.44 3.46 0.72; O 126: 0.13 2.73 -2.66; Zn 63: -3.27 -0.24 2.15", "about_this_form": ["This form came from a search for H on metal, which usually isn't the lowest at this charge: in r²SCAN a hydroxyl beside a metal–metal bond is often lower."], "nuclei": [{"nucleus": "²H of atom 162", "is": "an H on metal", "neighbours_(and_how_many_O_each_metal_has)": "Zn at 1.65 Å (4 O), Zn at 1.81 Å (4 O); nearest O at 2.47 and 2.47 Å", "C_Q_MHz": {"r²SCAN": 0.064, "LAK": 0.066, "HSE06": 0.067}, "η": {"r²SCAN": 0.1, "LAK": 0.09, "HSE06": 0.12}}, {"nucleus": "¹⁷O of atom 142", "is": "the most changed O within 4 Å", "neighbours_(and_how_many_O_each_metal_has)": "Zn at 1.93 Å (4 O), Zn at 1.99 Å (4 O), Zn at 2.06 Å (4 O), In at 2.15 Å (6 O)", "from_the_defect_Å": 2.69, "in_the_perfect_film": "Zn at 1.95 Å (4 O), Zn at 1.99 Å (4 O), Zn at 2.01 Å (4 O), In at 2.15 Å (6 O)", "moved_from_there_Å": 0.14, "in_the_perfect_film_in_r²SCAN": {"C_Q_MHz": 2.83, "η": 0.41}, "C_Q_MHz": {"r²SCAN": -2.78, "LAK": -2.7, "HSE06": -2.89}, "η": {"r²SCAN": 0.49, "LAK": 0.52, "HSE06": 0.44}}, {"nucleus": "⁶⁷Zn of atom 51", "is": "the nearest metal to an H on metal", "neighbours": "O at 2.04, 2.06, 2.17 and 2.21 Å; H at 1.65 Å; nearest metal Zn at 2.96 Å", "from_the_defect_Å": 1.65, "in_the_perfect_film": "O at 1.95, 1.95, 2.10 and 2.16 Å; nearest metal Zn at 2.88 Å", "moved_from_there_Å": 0.3, "in_the_perfect_film_in_r²SCAN": {"C_Q_MHz": 50.3, "η": 0.45}, "C_Q_MHz": {"r²SCAN": -14.8, "LAK": -14.8, "HSE06": -14.7}, "η": {"r²SCAN": 0.64, "LAK": 0.71, "HSE06": 0.76}}], "other_atoms_within_4_Å": {"columns": "the atom (and its neighbours), its distance from the defect in Å, C_Q in MHz in the perfect film in r²SCAN, the same here in r²SCAN, LAK and HSE06, and η here in r²SCAN", "rows": ["Zn 38 (4 O and 1 H, was 4 O) 1.81 22.4 21.9 22.6 22.6 0.44", "O 133 (In2Zn2) 2.47 2.51 3.59 3.45 3.80 0.13", "O 83 (In2Zn2) 2.47 1.52 1.48 1.42 1.64 0.80", "O 122 (InZn3) 2.77 2.88 -2.28 -2.13 -2.45 0.80", "In 28 (5 O) 2.83 142 -170 -169 -182 0.98", "Zn 49 (4 O) 2.89 17.9 15.4 15.9 15.7 0.65", "O 125 (In2Zn2) 2.93 -1.83 -2.07 -1.93 -2.19 0.57", "Zn 57 (4 O) 3.11 24.0 24.2 24.7 24.7 0.81", "In 16 (6 O) 3.12 217 226 226 239 0.76", "O 87 (InZn3) 3.14 1.72 1.66 1.62 1.73 0.15", "O 132 (InZn3) 3.22 -2.84 -2.81 -2.66 -3.00 0.61", "O 123 (InZn3) 3.32 -1.70 -1.67 -1.56 -1.74 0.82", "Zn 50 (4 O) 3.55 41.2 42.9 43.8 43.3 0.83", "O 82 (In2Zn) 3.70 4.29 4.56 4.30 4.79 0.38", "In 15 (5 O) 3.70 -130 -123 -123 -132 0.46", "O 91 (InZn4) 3.71 3.09 2.97 2.92 2.98 0.26", "O 85 (In4) 3.77 1.57 1.37 1.25 1.47 0.45", "O 118 (In2Zn2) 3.79 -3.28 -3.23 -3.06 -3.35 0.68", "In 19 (6 O) 3.81 -109 100 99 106 0.82", "O 126 (In2Zn2) 3.82 2.16 2.19 2.06 2.34 0.83", "Zn 63 (4 O) 3.92 20.8 24.8 25.4 25.6 0.62"]}, "run_times": ["r²SCAN ground state, with core levels and field gradients, in VASP, 2 runs (162 to 163 atoms): 647 to 1,362 s each on 16 vCPUs (AMD EPYC).", "LAK ground state, with core levels and field gradients, in VASP (163 atoms): 1,383 s on 16 vCPUs (AMD EPYC).", "HSE06 ground state, with core levels and field gradients, in VASP (163 atoms): 1,798 s on 16 vCPUs (AMD EPYC)."]}